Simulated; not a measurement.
{"formula": "SrPt3Al2", "space_group": "P6/mmm", "property": "Bader charges", "method": {"name": "r²SCAN, with Bader's analysis of the density", "program": "our DFT code", "known_error": "In our tests on over 100 crystals, our DFT code's and VASP's mean charges of an element differed by 0.01 e in the median, and by about 0.3 e at most, in perchlorates, where our DFT code's match a calculation with all the electrons."}, "notes": ["A Bader charge is not an oxidation state: in a salt it's usually smaller, and in an alloy it also counts how the atoms share the space.", "Our own script averages the atoms' charges, and gives any maximum of the density on a bond between two like atoms of a non-metal or metalloid to those atoms.", "Electrons between the atoms, as in an electride, count as an atom's unless the density has a maximum there.", "The values leave out spin–orbit coupling."], "structure": {"cell": {"a": 5.69, "c": 3.902}, "sites": [["Sr", "1a", 0, 0, 0], ["Pt", "3g", 0.5, 0, 0.5], ["Al", "2c", "1/3", "2/3", 0]], "relaxed_in": "r²SCAN", "starting_structure": "a measured one from the Crystallography Open Database"}, "values": {"mean_charges_e": {"Sr": 1.43, "Pt": -1.79, "Al": 1.97}, "mean_basin_volumes_Å3": {"Sr": 17.7, "Pt": 26.4, "Al": 6.3}}, "ground_state": {"method": "r²SCAN", "program": "our DFT code", "energy_above_hull_meV_per_atom": 0, "magnetic_order": "none"}, "run_times": {"this_property": ["Our DFT code, r²SCAN single point with Bader charges (6 atoms, 1,053 k-points): 13 s on 4 vCPUs (AMD EPYC)."]}}